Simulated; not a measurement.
{"series": "Single impacts of Cl at 25 eV on amorphous Si₃N₄, along the normal, aimed at a point 0.1 Å from the highest atom of the first element in the host's formula", "what_changes": "the surface's ending or coverage, and with it the atoms at the aim", "about": "These values are gathered from the members' own records, and the series may have further members that aren't given here. A pair of members is compared in the methods that have both. The methods disagree on it if two put it in opposite orders, each by more than any stated margin, and it's otherwise too close to tell if one is within that margin. Signs are counted likewise. A percentage is null where the mean size is within the margin. Agreement between methods doesn't show that they're right.", "quantities": [{"quantity": "the share of its energy that the projectile takes away, in %", "methods_and_checks": ["Each value is from one trajectory of a neutral atom into a slab at rest, by Born–Oppenheimer dynamics in VASP in the functional that is named. It hasn't been checked against measurements. The periodic cells are small, which can change what leaves and the damage. Such cells were tested against much larger ones with Ar, on a learned potential. Where either cell lost an atom off its top, both lost as many in about 70%. The counts of broken bonds differed by 28% of their mean. Bonds are judged by distance."], "members": [{"member": "a rearranged form of amorphous Si₃N₄ with F and NH", "note": "In r²SCAN: The Cl stays, and once relaxed lies 1.1 Å above the host's top, bonded to 1 Si (2.03 Å). Nothing leaves within 350 fs. Once relaxed, atoms of the slab that have moved by over 1 Å: 2 F (the deepest began 0.7 Å beneath the host's top), of which 1 took a like atom's place. The furthest move is 3.25 Å. Bonds between its remaining atoms that are broken: 2 Si–F and 1 N–H. New ones: 1 Si–F and 1 F–H (0.98 to 1.60 Å). Still in the cell, but no longer within a bond's length of the slab: HF.", "r²SCAN": 0.0}, {"member": "a rearranged form of amorphous Si₃N₄ with NH₂ and NH", "note": "In r²SCAN: The Cl stays, and once relaxed lies level with the host's top, bonded to 1 Si (2.09 Å). Knocked off the top: H. Once relaxed, atoms of the slab that have moved by over 1 Å: 2 N and 2 H (the deepest began 1.4 Å beneath the host's top). The furthest move is 1.60 Å. Bonds between its remaining atoms that are broken: 2 Si–N. New ones: 1 Si–N (1.80 Å). Its own record lists a doubt.", "r²SCAN": 0.0}]}, {"quantity": "the projectile's greatest depth beneath the top layer of Si atoms, in Å", "methods_and_checks": ["Each value is from one trajectory of a neutral atom into a slab at rest, by Born–Oppenheimer dynamics in VASP in the functional that is named. It hasn't been checked against measurements. That layer's height is the one above which the slab at rest has about one such atom per 30 Å²."], "members": [{"member": "a rearranged form of amorphous Si₃N₄ with F and NH", "note": "Its highest Si, which is bonded to 3 N and 1 F, lies 0.5 Å above that layer, and its highest atom of any kind 2.0 Å.", "r²SCAN": -1.61}, {"member": "a rearranged form of amorphous Si₃N₄ with NH₂ and NH", "note": "Its highest Si, which is bonded to 4 N, lies 1.3 Å above that layer, and its highest atom of any kind 3.6 Å. Its own record lists a doubt.", "r²SCAN": -2.15}]}, {"quantity": "the greatest kinetic energy of any of the slab's atoms, in eV", "methods_and_checks": ["Each value is from one trajectory of a neutral atom into a slab at rest, by Born–Oppenheimer dynamics in VASP in the functional that is named. It hasn't been checked against measurements."], "members": [{"member": "a rearranged form of amorphous Si₃N₄ with F and NH", "r²SCAN": 12.5}, {"member": "a rearranged form of amorphous Si₃N₄ with NH₂ and NH", "note": "Its own record lists a doubt.", "r²SCAN": 4.97}]}, {"quantity": "the potential energy at the step with the greatest force on the projectile, in eV", "methods_and_checks": ["Single points in VASP on structures from one r²SCAN trajectory for each member, counted from the slab at rest and the projectile far away. All the methods share those structures, and what an impact leaves is partly chance, so their agreement doesn't make a jump between members a trend. No such energy has been checked against a measurement."], "members": [{"member": "a rearranged form of amorphous Si₃N₄ with F and NH", "r²SCAN": 7.71, "r²SCAN+rVV10": 7.59, "PBEsol": 7.11, "RPBE": 8.0}, {"member": "a rearranged form of amorphous Si₃N₄ with NH₂ and NH", "note": "Its own record lists a doubt.", "r²SCAN": 10.83, "r²SCAN+rVV10": 10.6, "PBEsol": 10.47, "RPBE": 11.64}], "agreement": {"margin": 0.2, "all methods": {"on_each_member's_sign": {"agree": 2, "disagree": 0}, "on_each_pair's_order": {"agree": 1, "disagree": 0}}, "r²SCAN+rVV10 against r²SCAN": {"on_each_member's_sign": {"agree": 2, "disagree": 0}, "on_each_pair's_order": {"agree": 1, "disagree": 0}, "mean_difference": -0.175, "mean_absolute_difference_as_percent_of_the_mean_size": 1.9, "mean_absolute_difference_in_changes_between_members_as_percent_of_their_mean_size": 3.5}, "PBEsol against r²SCAN": {"on_each_member's_sign": {"agree": 2, "disagree": 0}, "on_each_pair's_order": {"agree": 1, "disagree": 0}, "mean_difference": -0.48, "mean_absolute_difference_as_percent_of_the_mean_size": 5.2, "mean_absolute_difference_in_changes_between_members_as_percent_of_their_mean_size": 7.7}, "RPBE against r²SCAN": {"on_each_member's_sign": {"agree": 2, "disagree": 0}, "on_each_pair's_order": {"agree": 1, "disagree": 0}, "mean_difference": 0.55, "mean_absolute_difference_as_percent_of_the_mean_size": 5.9, "mean_absolute_difference_in_changes_between_members_as_percent_of_their_mean_size": 16.7}}}, {"quantity": "the lasting energy of the relaxed slab and of all that left it, in eV", "methods_and_checks": ["Single points in VASP on structures from one r²SCAN trajectory for each member, counted from the slab at rest and the projectile far away. All the methods share those structures, and what an impact leaves is partly chance, so their agreement doesn't make a jump between members a trend. No such energy has been checked against a measurement. The periodic cells are small, which can change what leaves and the damage. Such cells were tested against much larger ones with Ar, on a learned potential. Where either cell lost an atom off its top, both lost as many in about 70%. The counts of broken bonds differed by 28% of their mean. Bonds are judged by distance."], "members": [{"member": "a rearranged form of amorphous Si₃N₄ with F and NH", "r²SCAN": 0.55, "r²SCAN+rVV10": 0.41, "PBEsol": 0.18, "RPBE": 0.54}, {"member": "a rearranged form of amorphous Si₃N₄ with NH₂ and NH", "note": "Its own record lists a doubt.", "r²SCAN": 2.36, "r²SCAN+rVV10": 2.22, "PBEsol": 2.49, "RPBE": 2.38}], "agreement": {"margin": 0.3, "all methods": {"on_each_member's_sign": {"agree": 1, "disagree": 0, "too_close_to_tell": 1}, "on_each_pair's_order": {"agree": 1, "disagree": 0}}, "r²SCAN+rVV10 against r²SCAN": {"on_each_member's_sign": {"agree": 2, "disagree": 0}, "on_each_pair's_order": {"agree": 1, "disagree": 0}, "mean_difference": -0.14, "mean_absolute_difference_as_percent_of_the_mean_size": 9.6, "mean_absolute_difference_in_changes_between_members_as_percent_of_their_mean_size": 0.0}, "PBEsol against r²SCAN": {"on_each_member's_sign": {"agree": 1, "disagree": 0, "too_close_to_tell": 1}, "on_each_pair's_order": {"agree": 1, "disagree": 0}, "mean_difference": -0.12, "mean_absolute_difference_as_percent_of_the_mean_size": 17.2, "mean_absolute_difference_in_changes_between_members_as_percent_of_their_mean_size": 27.6}, "RPBE against r²SCAN": {"on_each_member's_sign": {"agree": 2, "disagree": 0}, "on_each_pair's_order": {"agree": 1, "disagree": 0}, "mean_difference": 0.005, "mean_absolute_difference_as_percent_of_the_mean_size": 1.0, "mean_absolute_difference_in_changes_between_members_as_percent_of_their_mean_size": 1.7}}}]}